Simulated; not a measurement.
{"step": "CCHCCHCH(C)O* + O* → CCHCCCH(C)O* + OH*", "face": "Ru(10-15)", "about": "Part of a network of reactions for the thermal atomic layer deposition of Ru on itself. The slab was cut from the crystal at rev-vdW-DF2's lattice (a = 2.711, c = 4.276 Å), and is 7.2 Å thick, with its lowest 50% of atoms held. It has narrow (0001) terraces, between steps of both close-packed sorts. In rev-vdW-DF2's tests of this slab with Cl, CO and an adatom, a finer k-mesh than the energies' moved an energy of adsorption by up to 0.01 eV (0.6%), a wider cell (where the site was the same) by 0.01 eV (0.6%), and more held layers by 0.13 eV (7.0%), where the percentages are of those energies' mean size.", "method": "Plane-wave PAW DFT in our DFT code. rev-vdW-DF2 made the structures and vibrations, from starts that learned potentials proposed, and r²SCAN+rVV10, optB88-vdW and RPBE are single points on those structures. optB88-vdW is close kin to rev-vdW-DF2, so their agreement shows little, and RPBE has no dispersion, so it binds large fragments too weakly. A star marks what is adsorbed. Each fragment is alone in its cell on a clean face, where a film that grows is crowded and rough. Energies are electronic, with no zero-point energy unless they say so. The slab is Ru80, with its lowest 40 atoms held, in a cell of 1.35 nm² by 22.5 Å, with a dipole correction. Its k-mesh is 2×2 shifted for structures and 3×3 for energies, which are extrapolated from a Gaussian smearing of 0.2 eV. Each energy had a search for lower electronic states. rev-vdW-DF2's also tested for a magnet, and the other methods have spin only where it found one. Wavenumbers are with the slab held still, so by the reduced mass the stretch of a bond to one of its atoms is too low, by up to about half where that atom is much the lighter. Reactants and products are each at their lowest found, and apart, from runs that aren't among those timed here. Atoms count as bonded within 1.22 times the sum of their covalent radii plus 0.1 Å, and hollows of different stacking aren't told apart.", "search": "The learned potential PET-MAD began 18 scans and 40 guesses with the bonds half made, and refined the lowest, which it also tried at 24 other places. Another learned potential climbed from 32 copies of the lowest tops. DFT tried 3 of the lowest paths, and a lower one may exist. Moves between sites and conformers are taken to be faster than the step. One calculator jumped between all these structures, which is the likely cause of any warning on its trajectory's energy.", "known_errors": ["Against 15 barriers of small molecules on Ru, Rh, Ir and NiAl, derived from measurements (three are those of functionals that match molecular beams, one of them RPBE), the mean absolute error was 0.41 eV (46% of the mean size) in rev-vdW-DF2, 0.50 (55%) in r²SCAN+rVV10, 0.35 (39%) in optB88-vdW and 0.16 (18%) in RPBE. On average rev-vdW-DF2 put the 7 from the gas 0.56 eV (77%) too low, the 5 splittings on the surface 0.29 eV (31%) too low and the 3 recombinations 0.28 eV (22%) too high. In rev-vdW-DF2, 29 differences between them of over 0.2 eV (0.87 on average) were 58% off, and 86% had the right sign. So rev-vdW-DF2 missed our pass mark (0.2 eV and 25%, with differences under 50% off and 85% right in sign). RPBE met it. Trends between faces are barely tested. No measured case had a halogen, a precursor or a large ligand, or was on Mo or a silicide.", "A random 162 steps were searched again on PET-MAD alone, about three times as hard and from another seed. In rev-vdW-DF2 its top was over 0.1 eV lower (about 14% of a typical barrier) in 24, and that much higher in 11. Only 10 of the lower ones were converged saddles that lead to the products, and those were at most 0.5 eV lower.", "As a test of the program alone, VASP made r²SCAN+rVV10 single points on the same structures for 1099 steps of smaller fragments without spin. Its barriers differed from our DFT code's by a mean 0.004 eV (0.6% of their mean size), and by at most 0.03."], "outcome": "The top is a saddle that was converged on DFT's forces, with a negative curvature along its mode. DFT relaxations from its two sides gave the structures before and after it. Those could stop at 0.05 eV/Å, so either may be a shelf and no true minimum.", "top_above_the_reactants_eV": {"rev-vdW-DF2": 1.83, "r²SCAN+rVV10": 1.96, "optB88-vdW": 1.91, "RPBE": 1.87, "range": "0.13 eV, 7% of their mean size (0.13 eV without RPBE)"}, "reaction_energy_eV": {"rev-vdW-DF2": 0.48, "r²SCAN+rVV10": 0.41, "optB88-vdW": 0.65, "RPBE": 0.63, "range": "0.24 eV, 44% of their mean size (0.24 eV without RPBE)", "signs": "agree"}, "rates": {"about": "By transition-state theory, at kT/h over the highest in free energy of the top and the two sides, with no tunnelling, diffusion or count of equivalent paths. Where two fragments meet, a constant is per site, and is to be multiplied by both coverages. The adsorbate's atoms vibrate harmonically on a rigid slab, with imaginary modes and those under 50 cm⁻¹ raised to that, which understates the entropy of what is loosely bound.", "°C": [200, 300, 400], "forward": {"rev-vdW-DF2_zero_point_change_to_the_top_eV": -0.21, "rev-vdW-DF2_prefactor_over_the_top_at_300_°C_per_s": "2.6e+13", "log10_rate_constant_per_s": {"rev-vdW-DF2": [-4.0, -0.8, 1.4], "r²SCAN+rVV10": [-5.3, -2.0, 0.4], "optB88-vdW": [-4.8, -1.6, 0.8], "RPBE": [-4.5, -1.3, 1.0], "range": [1.3, 1.2, 1.0], "range_without_RPBE": [1.3, 1.2, 1.0]}}, "backward": {"rev-vdW-DF2_zero_point_change_to_the_top_eV": -0.12, "rev-vdW-DF2_prefactor_over_the_top_at_300_°C_per_s": "5.4e+12", "log10_rate_constant_per_s": {"rev-vdW-DF2": [-0.4, 1.9, 3.5], "r²SCAN+rVV10": [-2.6, 0.1, 2.0], "optB88-vdW": [0.5, 2.7, 4.2], "RPBE": [0.6, 2.8, 4.3], "range": [3.2, 2.7, 2.3], "range_without_RPBE": [3.1, 2.6, 2.2]}}}, "in_rev-vdW-DF2": {"apart": {"CCHCCHCH(C)O*": "C to 3 Ru (×2); C to 1 Ru (×2); C to 2 Ru; O to 2 Ru", "O*": "O to 2 Ru", "CCHCCCH(C)O*": "C to 3 Ru (×2); C to 1 Ru; C to 2 Ru (×2); O to 2 Ru", "OH*": "O to 2 Ru"}, "along_the_path": {"before": {"eV_against_the_top_on_the_structures_mesh": -1.66, "parting_C5–H6_Å": 1.1, "forming_H6–O11_Å": 3.37, "bonded": "C to 4 Ru; C to 1 Ru (×2); C to 3 Ru (×2); O to 1 Ru; O to 2 Ru"}, "top": {"eV_against_the_top_on_the_structures_mesh": 0.0, "parting_C5–H6_Å": 1.47, "forming_H6–O11_Å": 1.24, "bonded": "C to 4 Ru; C to 1 Ru (×3); C to 3 Ru; O to 1 Ru; O to 2 Ru"}, "after": {"eV_against_the_top_on_the_structures_mesh": -1.24, "parting_C5–H6_Å": 3.74, "forming_H6–O11_Å": 0.97, "bonded": "C to 4 Ru; C to 1 Ru; C to 2 Ru (×2); C to 3 Ru; O to 1 Ru; O to 2 Ru"}}, "at_the_top": {"bonds_to_the_slab_Å": {"C1–Ru(s)": [2.09, 2.11, 2.16, 2.28], "C2–Ru(s)": [2.35], "C4–Ru(s)": [2.12], "C5–Ru(s)": [2.17], "C9–Ru(s)": [1.97, 2.05, 2.08], "O10–Ru(s)": [1.94], "O11–Ru(s)": [2.0, 2.07]}, "own_bonds_Å": {"C1–C2": 1.45, "C2–C4": 1.43, "C4–C5": 1.37, "C5–C7": 1.58, "C7–C9": 1.54, "C7–O10": 1.42, "H6–O11": 1.24}, "bader_charge_e": -2.44, "bader_charges_e": {"C1": -0.55, "C2": -0.05, "C4": -0.28, "C5": -0.25, "C7": 0.55, "C9": -0.53, "O10": -0.94, "O11": -0.94}, "work_function_eV": {"clean": 4.87, "with_it": 4.98}, "d_band_centre_of_the_bonded_atoms_when_clean_eV": -1.44, "largest_move_of_a_slab_atom_Å": 0.2, "wavenumbers_cm-1": "1577i 150 211 260 274 292 298 334 348 377 400 418 427 458 508 525 600 644 686 731 766 863 917 959 1100 1134 1153 1235 1248 1290 1466 2894 2971", "structure_Å": "C1 0.00 0.00 0.14; C2 -0.46 0.98 1.11; H3 -0.11 0.95 2.15; C4 -1.50 1.90 0.78; C5 -2.11 3.06 1.19; H6 -3.49 2.75 1.62; C7 -1.36 4.45 1.29; H8 -1.75 5.00 2.17; C9 -1.66 5.19 -0.02; O10 0.04 4.30 1.45; O11 -4.68 2.41 1.50; Ru(s) -0.71 1.34 -1.57; Ru(s) -0.47 -1.35 -1.42; Ru(s) 1.46 1.58 -0.10; Ru(s) 1.76 -1.10 -0.12; Ru(s) -2.94 2.40 -0.70; Ru(s) -1.32 6.72 -1.40; Ru(s) -0.99 4.00 -1.56; Ru(s) -3.51 5.13 -0.69; Ru(s) 1.22 4.27 -0.08; Ru(s) -5.36 3.57 0.03; Ru(s) -5.01 0.92 0.11"}}, "run_times": ["a search for a fragment's poses with the learned potential PET-MAD (90 atoms): 1,071 s on 16 vCPUs (Intel Xeon).", "a search for a step's saddles with the learned potential PET-MAD (91 atoms): 1,283 s on 16 vCPUs (AMD EPYC).", "rev-vdW-DF2 search for a saddle and its ends in our DFT code, with the learned potential PET-MAD choosing the steps, 2 runs (91 atoms): 917 to 1,593 s each on 16 vCPUs (AMD EPYC).", "rev-vdW-DF2 relaxation of a slab in our DFT code (80 atoms): 45 s on 16 vCPUs (AMD EPYC).", "rev-vdW-DF2 single point on a slab in our DFT code, with a search for lower electronic states, 3 runs (80 to 91 atoms): 29 to 1,388 s each on 16 vCPUs (AMD EPYC, Intel Xeon).", "r²SCAN+rVV10 single point on a slab in our DFT code, with a search for lower electronic states, 2 runs (80 to 91 atoms): 156 to 199 s each on 16 vCPUs (AMD EPYC).", "optB88-vdW single point on a slab in our DFT code, with a search for lower electronic states, 2 runs (80 to 91 atoms): 54 to 55 s each on 16 vCPUs (AMD EPYC).", "RPBE single point on a slab in our DFT code, with a search for lower electronic states, 2 runs (80 to 91 atoms): 37 to 50 s each on 16 vCPUs (AMD EPYC).", "searches for saddles and their ends with a learned potential, and not DFT (91 atoms): 28 s on one shared H100.", "rev-vdW-DF2 force constants of an adsorbate by finite differences in our DFT code, 2 runs (91 atoms): 661 to 799 s each on 16 vCPUs (AMD EPYC)."]}